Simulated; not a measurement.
{"material": "amorphous B₇₀Si₃₀ oxide", "nominal_atomic_percent": {"B": 26.42, "O": 62.26, "Si": 11.32}, "how_its_cells_were_made": "The learned potential PET-MAD-S 1.6 cooled 6 melts of about 98 atoms (starting temperature 4200 to 4500 K) at 120 K/ps, with its pressure corrected to DFT's, to 45% of their starting temperature, and then to 300 K in a few ps. VASP, in r²SCAN+rVV10 without spin, then relaxed each glass's atoms and volume at 0 K. Springs kept the hot anions from pairing. So fast a quench leaves more disorder than a real glass has, and the composition may really crystallise or unmix.", "cell": "Number 5 of 6. One cell's values scatter about the glass's.", "atoms_in_the_cell": {"B": 26, "O": 63, "Si": 12}, "structure": {"method": "A learned potential's quench, last relaxed in r²SCAN+rVV10 by our DFT code.", "cubic_cell_side_angstrom": 11.057, "positions_angstrom": {"B": [[2.06, 6.28, 7.42], [4.93, 3.42, 5.54], [4.3, 5.47, 4.03], [6.39, 9.86, 10.02], [3.12, 5.33, 0.55], [1.01, 1.8, 8.3], [4.65, 0.13, 3.18], [3.72, 4.47, 7.31], [1.18, 2.42, 4.3], [10.16, 9.75, 8.93], [4.23, 3.21, 0.87], [5.29, 6.23, 10.86], [6.3, 6.23, 3.04], [2.04, 4.58, 3.53], [5.77, 1.38, 1.49], [10.88, 7.78, 4.87], [9.54, 4.3, 1.32], [6.02, 1.32, 4.78], [7.76, 2.6, 8.57], [7.91, 5.78, 2.38], [7.99, 6.86, 7.99], [5.16, 8.51, 0.5], [2.25, 8.04, 4.33], [2.34, 10.46, 10.81], [7.51, 10.54, 4.98], [0.85, 4.88, 1.31]], "O": [[2.49, 5.01, 7.1], [6.76, 1.57, 0.58], [1.78, 5.43, 0.47], [9.23, 0.71, 0.49], [2.38, 9.92, 9.55], [4.57, 5.01, 8.21], [8.26, 1.93, 7.5], [8.72, 3.22, 1.21], [6.02, 5.19, 10.35], [0.75, 6.41, 7.73], [2.54, 0.76, 11.02], [3.82, 0.9, 8.75], [1.18, 7.59, 5.06], [1.81, 2.53, 9.15], [2.14, 3.37, 4.17], [6.23, 10.01, 8.68], [5.3, 8.29, 6.86], [10.43, 10.89, 3.49], [10.82, 2.2, 7.95], [4.92, 4.49, 4.7], [9.64, 10.91, 8.4], [9.94, 0.7, 5.91], [4.86, 0.68, 4.4], [6.68, 5.1, 2.28], [10.39, 8.27, 3.71], [9.15, 9.44, 1.7], [1.02, 4.81, 2.66], [4.11, 3.35, 6.61], [9.13, 5.44, 1.98], [1.39, 1.14, 4.82], [10.09, 7.48, 5.94], [10.87, 2.51, 4.0], [10.71, 8.8, 8.13], [4.86, 2.38, 1.73], [5.63, 0.23, 2.19], [2.92, 7.33, 7.45], [7.5, 6.93, 3.08], [7.24, 0.74, 4.52], [4.03, 2.89, 10.6], [3.92, 6.19, 10.94], [6.96, 6.0, 8.05], [4.33, 8.44, 1.56], [10.13, 9.57, 10.29], [8.24, 9.66, 4.25], [3.49, 10.54, 2.94], [6.67, 3.4, 8.43], [5.1, 6.49, 3.56], [3.28, 9.92, 7.03], [5.94, 2.52, 5.36], [5.27, 9.64, 10.8], [1.42, 0.58, 7.8], [7.79, 8.18, 7.7], [8.36, 2.46, 9.79], [2.95, 5.57, 3.79], [7.6, 9.92, 10.64], [10.78, 4.33, 0.76], [5.91, 7.4, 0.13], [2.13, 8.31, 3.01], [9.28, 6.48, 8.2], [3.7, 4.36, 1.36], [3.42, 8.27, 5.01], [6.99, 10.2, 6.19], [2.11, 9.66, 0.81]], "Si": [[3.08, 1.81, 9.88], [9.68, 1.15, 7.44], [9.51, 9.55, 3.27], [2.77, 10.82, 8.23], [9.03, 10.17, 0.27], [3.03, 9.26, 2.07], [10.5, 7.32, 7.52], [8.28, 2.0, 0.26], [6.57, 9.17, 7.34], [10.81, 0.94, 4.57], [6.08, 4.85, 8.76], [3.72, 8.43, 6.59]]}}, "density": {"method": "The volume that VASP's r²SCAN+rVV10 gave after the learned potential's quench.", "known_error": "It was 4% from the measured density (root mean square) in 45 oxide glasses and dense films.", "g_per_cm3": 2.0}, "thermal_conductivity": {"method": "Calculated by the harmonic theory of Allen and Feldman, in r²SCAN+rVV10 without spin, by our plane-wave PAW DFT code. That relaxed the cell's atoms again at its volume, to 0.003 eV/Å, and found its force constants by perturbation theory, at 500 eV and Γ. They were interpolated to 4×4×4 wavevectors, with the long-ranged forces of the Born charges. A mode's diffusivity sums its couplings to the others by the heat flux, and we gave that sum's delta function a Gaussian's standard deviation of 1.9 meV, which is four spacings of the lower half of the modes. The modes have Bose–Einstein statistics, and the structure is frozen at every temperature. Anharmonicity, the long free paths of sound waves, any electrons' heat and a film's interfaces are left out.", "known_error": "It usually reads low, and it failed its check on films. For about 55 bulk oxide glasses at room temperature, it gave a median 0.8 of the measured value, and 0.65 to 1.1 for eight in ten. About a quarter of those were measured as diffusivities, which we multiplied by our own heat capacities. For 19 oxide and nitride films the median was 0.8 too, but that range was 0.5 to 1.6, and it predicted the changes between one laboratory's films no better than assuming none. In–Zn and In–Ga–Zn oxides read 0.45 to 0.75, and no oxide of Hf or Zr could be checked. Other temperatures are nearly unchecked, and the cold values can be much lower still, as Si₃N₄'s was at 100 K.", "cautions": ["Some of these results are doubtful; see the notes after them."], "at_300_k_w_per_m_k": 0.677, "along_x_y_and_z_at_300_k_w_per_m_k": [0.783, 0.557, 0.691], "by_temperature_w_per_m_k": {"100 K": 0.335, "150 K": 0.451, "200 K": 0.543, "250 K": 0.616, "300 K": 0.677, "400 K": 0.771, "500 K": 0.839, "600 K": 0.888}, "notes_on_the_results": {"cautions": ["In this cell, some interpolated modes away from Γ are imaginary, and are left out."]}}, "dielectric_response": {"method": "Perturbation theory in r²SCAN+rVV10 by our DFT code, on a shifted 2×2×2 mesh, with the ions' part from the harmonic modes at Γ. One soft mode can dominate that part in a cell.", "known_error": "These weren't themselves checked against measurements. In 356 oxide cells both constants were a median 2% above those of a method in VASP, whose static constant erred by about 25% against measured oxides. That one was 1.6 to 1.8 times too high for five of nine films with much La or Zr, and only 0.4 to 0.6 of the four highest measured constants, those of Nb₂O₅, SrTa₂O₆, LaLuO₃ and a bismuth borate.", "electronic_dielectric_constant": 2.14, "static_dielectric_constant": 3.42, "mean_born_charges_e": {"B": 2.18, "O": -1.52, "Si": 3.25}}, "run_times": ["r²SCAN+rVV10 relaxation, perturbation theory with a field and Allen–Feldman sums in our DFT code (101 atoms): 495 s on 16 vCPUs (AMD EPYC)."]}